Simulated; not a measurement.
{"formula": "Rb2CuVCl6", "space_group": "P-3m1", "property": "Bader charges", "method": {"name": "r²SCAN+U+rVV10 (U = 1 eV on V), with Bader's analysis of the density", "program": "our DFT code", "known_error": "In our tests on over 100 crystals, our DFT code's and VASP's mean charges of an element differed by 0.01 e in the median, and by about 0.3 e at most, in perchlorates, where our DFT code's match a calculation with all the electrons."}, "notes": ["A Bader charge is not an oxidation state: in a salt it's usually smaller, and in an alloy it also counts how the atoms share the space.", "Our own script averages the atoms' charges, and gives any maximum of the density on a bond between two like atoms of a non-metal or metalloid to those atoms.", "The remaining notes are on the crystal's structure and ground state.", "r²SCAN binds monovalent Cu in halides too weakly against divalent Cu and the metal, by 0.3 to 0.5 eV for each Cu atom in our tests against measurement. So it makes the real CuCl, CuBr and CuI unstable, and halides with less Cu too stable.", "In our tests on five chlorides and bromides, the gap in r²SCAN with a U was up to 1.5 eV too narrow.", "r²SCAN+U+rVV10 can choose the wrong magnetic order, or give one to a crystal that really has none."], "caution": "The crystal's structure or ground state is in some doubt; see the notes after the results.", "structure": {"cell": {"a": 6.963, "c": 5.793}, "sites": [["Rb", "2d", "1/3", "2/3", 0.2446], ["Cu", "1a", 0, 0, 0], ["V", "1b", 0, 0, 0.5], ["Cl", "6i", 0.1635, 0.8365, 0.7377]], "relaxed_in": "r²SCAN+U+rVV10 (U = 1 eV on V)", "starting_structure": "a calculated one, made by putting other elements into a structure from the Materials Project or the Crystallography Open Database and relaxing it with the learned potential PET-OMat"}, "values": {"mean_charges_e": {"Rb": 0.88, "Cu": 0.73, "V": 1.73, "Cl": -0.7}, "mean_basin_volumes_Å3": {"Rb": 27.1, "Cu": 11.3, "V": 9.3, "Cl": 28.1}}, "ground_state": {"method": "r²SCAN+U+rVV10", "program": "our DFT code", "energy_above_hull_meV_per_atom": 1, "magnetic_order": "ferromagnetic", "kind_of_order_is_decided_in_this_method": false}, "notes_on_the_results": {"notes": ["The remaining notes are on the crystal's structure and ground state.", "The magnetic order is undecided, since the lowest states are too close to rank with confidence.", "The gap depends on the order: in r²SCAN+U+rVV10 and on the same k-points, another state, with opposed spins and no net moment, has a gap that is 0.09 eV wider."]}, "run_times": {"this_property": ["Our DFT code, r²SCAN+U+rVV10 single point with Bader charges (10 atoms, 180 k-points, spin-polarised): 32 s on 16 vCPUs (Intel Xeon)."]}}